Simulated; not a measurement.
{"formula": "Cr8P5", "space_group": "Amm2", "property": "surface energy and work function", "of": {"face": "(0 3 1)", "terminations": ["P, with Cr at 0.61 Å beneath it as cut", "Cr, with Cr at 0.26 Å and P at 0.64 Å beneath it as cut"]}, "method": {"name": "r²SCAN on a slab", "program": "dft", "known_error": "In our r²SCAN tests on four faces of Fe and Ni, work functions were 0.25 to 1.0 eV too low, and Fe's mean surface energy matched measurement; other magnets' are untested."}, "notes": ["The slab was started in the crystal's magnetic order, and no other was tried at the face.", "The surface stress is rough: in our test on one face of a metal, it went from 0.8 to 1.9 N/m with the mesh and the thickness.", "The moments are sizes, for each element's outermost atoms, however deep those lie. Each is within a sphere whose radius is about 0.4 of its atom's shortest bond, so a change in that bond at the face changes the value by that alone.", "The cut breaks 23.4 Cr–Cr (2.81 to 3.02 Å) and 23.4 Cr–P (2.35 to 2.66 Å) bonds per nm², for the two new faces together.", "The slab's two sides differ, so its energy and stress are their means, and any pair of numbers is in the order of the terminations.", "The slab is bare and stoichiometric. A learned potential (PET-OMat) chose its cut and starting positions, from which r²SCAN relaxed it, with its middle held. A reconstruction may have been missed, and no other thickness was tried.", "The remaining notes are on the crystal's structure and ground state.", "r²SCAN puts the magnetic metals Cr, Fe and Co too low in energy beside many of their compounds, so one that has been made can seem unstable, most of all where that element is among its competing phases.", "r²SCAN can give a metal moments that are too large, or that the real one lacks, and can choose the wrong order.", "r²SCAN's large moments on Cr made several metals' volumes over 5% too large in our tests."], "structure": {"cell": {"a": 3.422, "b": 16.615, "c": 6.235}, "sites": [["Cr", "2a", 0, 0, 0], ["Cr", "2b", 0.5, 0, 0.3718], ["Cr", "4d", 0, 0.1071, 0.6518], ["Cr", "4d", 0, 0.2343, 0.3594], ["Cr", "4e", 0.5, 0.1365, 1.0043], ["P", "2b", 0.5, 0, 0.7487], ["P", "4d", 0, 0.0963, 0.2712], ["P", "4e", 0.5, 0.2109, 0.6351]], "relaxed_in": "r²SCAN", "starting_structure": "a guess, made by putting other elements into another crystal's structure, and relaxing or resizing it with learned potentials", "slab": {"atoms": 78, "thickness_A": 12.4, "surface_cell": {"a": 3.42, "b": 25.02, "gamma": 90.0}}}, "values": {"mean_surface_energy_J_per_m2": 1.49, "work_function_eV": [4.62, 3.9], "mean_tensile_surface_stress_averaged_over_directions_N_per_m": 0.0, "outer_atoms_move_out_from_slab_middle_A": [{"P": 0.16}, {"Cr": -0.21}], "moment_within_spheres_of_topmost_atoms_μB": [{"Cr": 2.64}, {"Cr": 3.33}], "their_moment_within_spheres_in_the_crystal_μB": [{"Cr": 3.11}, {"Cr": 3.11}]}, "ground_state": {"method": "r²SCAN", "program": "dft", "energy_above_hull_meV_per_atom": 20, "magnetic_order": "antiferromagnetic"}, "notes_on_the_results": {"notes": ["Another cut of this face gives 1.57 J/m², as the mean of its two sides."]}, "run_times": {"this_property": ["The learned potential PET-OMat, first guess at the structure, which DFT may not use (26 atoms): 12 s on 4 vCPUs (AMD EPYC).", "The learned potential PET-OMat, screening and relaxations of candidate slabs, 5 runs: from 50 s (at most 96 atoms, 1 face) to 3.7 min (at most 132 atoms, 7 faces) on 16 vCPUs, summing to 10 min.", "r²SCAN relaxation in a fixed cell, 4 runs (spin-polarised, cell with vacuum): from 62 s (26 atoms, 66 k-points, 7 steps) to 15 min (78 atoms, 22 k-points, 8 steps) on 16 vCPUs, summing to 34 min.", "r²SCAN single point, 7 runs (spin-polarised): from 58 s (26 atoms, 144 k-points, cell with vacuum) to 8.8 min (78 atoms, 48 k-points, cell with vacuum) on 16 vCPUs, summing to 21 min.", "Together these used 18 vCPU-hours.", "These runs were for 4 cuts of its faces together."]}}